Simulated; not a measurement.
{"formula": "C9H6O7Sr", "space_group": "P-1", "property": "relaxed structure and formation energy", "method": {"name": "r²SCAN+rVV10", "program": "dft", "known_error": "On molecular and organic crystals with hydrogen in our tests, none with a Hubbard U, it put 14 formation energies 0.1 eV per atom below their measured enthalpies, and made volumes 5% too small, on average. Its competing phases and elements may have used any of our builds. Put on one zero, their energies agreed within 0.13 meV per atom in nine of ten, but about one magnetic run in fifty ended in another state."}, "notes": ["The hull is built from a list of measured and predicted phases of these elements, in the same method. Most of those were relaxed by a learned potential and then loosely by DFT, which in a few left the potential's cell as it was.", "The formation energy leaves out zero-point energy, which matters with so much hydrogen.", "An organic compound can lie far above the hull and still keep, since its bonds change only over high barriers.", "The groups are judged by their atoms' distances, and leave out bonds to metals.", "A label such as H1 counts that element's sites, in the structure's order.", "Our list of phases has no other structure of this formula, so none was compared.", "The gap in r²SCAN+rVV10 is typically 20 to 30% too narrow, by our tests."], "structure": {"cell": {"a": 6.704, "b": 6.841, "c": 10.723, "alpha": 88.6, "beta": 83.07, "gamma": 73.5}, "sites": [["Sr", "2i", 0.2372, 0.2536, 0.0523], ["H", "2i", 0.2221, 0.1862, 0.6275], ["H", "2i", 0.2734, 0.6892, 0.6064], ["H", "2i", 0.3296, 0.8629, 0.8279], ["H", "2i", 0.4197, 0.2257, 0.3197], ["H", "2i", 0.4111, 0.6215, 0.8139], ["H", "2i", 0.469, 0.3239, 0.5826], ["C", "2i", 0.0137, 0.7858, 0.149], ["C", "2i", 0.0115, 0.7506, 0.5012], ["C", "2i", 0.0572, 0.2172, 0.6175], ["C", "2i", 0.0862, 0.7732, 0.2764], ["C", "2i", 0.1355, 0.245, 0.3836], ["C", "2i", 0.2237, 0.7121, 0.5134], ["C", "2i", 0.2993, 0.7349, 0.2891], ["C", "2i", 0.3667, 0.7039, 0.4077], ["C", "2i", 0.454, 0.742, 0.1773], ["O", "2i", 0.0762, 0.2692, 0.2787], ["O", "2i", 0.0984, 0.6377, 0.0739], ["O", "2i", 0.1327, 0.0639, 0.8776], ["O", "2i", 0.3319, 0.2147, 0.4029], ["O", "2i", 0.3744, 0.397, 0.8378], ["O", "2i", 0.408, 0.8898, 0.1035], ["O", "2i", 0.4572, 0.7479, 0.8084]], "relaxed_in": "r²SCAN+rVV10", "before_relaxation": {"source": "a measured one from the Crystallography Open Database", "space_group": "P-1", "cell": {"a": 6.855, "b": 7.014, "c": 10.762, "alpha": 87.65, "beta": 82.61, "gamma": 72.06}, "sites": [["Sr", "2i", 0.2408, 0.2543, 0.0511], ["H", "2i", 0.1951, 0.206, 0.6228], ["H", "2i", 0.2688, 0.7008, 0.5926], ["H", "2i", 0.3515, 0.838, 0.8407], ["H", "2i", 0.3961, 0.2245, 0.336], ["H", "2i", 0.4418, 0.637, 0.8174], ["H", "2i", 0.4973, 0.3069, 0.5885], ["C", "2i", 0.0079, 0.7748, 0.15], ["C", "2i", 0.0185, 0.7503, 0.5], ["C", "2i", 0.0531, 0.2264, 0.6166], ["C", "2i", 0.0851, 0.7669, 0.2759], ["C", "2i", 0.1323, 0.2488, 0.3828], ["C", "2i", 0.2225, 0.7186, 0.5122], ["C", "2i", 0.2943, 0.736, 0.2863], ["C", "2i", 0.3611, 0.7129, 0.4043], ["C", "2i", 0.4399, 0.7416, 0.1737], ["O", "2i", 0.0759, 0.2662, 0.2786], ["O", "2i", 0.0928, 0.6302, 0.0767], ["O", "2i", 0.1415, 0.0778, 0.8744], ["O", "2i", 0.3216, 0.2235, 0.4042], ["O", "2i", 0.3909, 0.4, 0.8471], ["O", "2i", 0.3995, 0.8922, 0.1023], ["O", "2i", 0.4619, 0.7509, 0.81]]}}, "values": {"formation_energy_eV_per_atom": -0.923, "energy_above_hull_meV_per_atom": 132, "cohesive_energy_eV_per_atom": 5.5, "band_gap_eV": 3.43, "gap_is_direct": true, "least_direct_gap_eV": 3.43, "density_g_per_cm3": 2.23, "volume_Å3_per_atom": 10.18, "magnetic_order": "none", "covalent_groups_of_non_metals_per_formula_unit": {"C9H4O6": 1, "H2O": 1}, "dimensions_of_bonding": 3, "is_polar": false, "nearest_neighbours_Å": {"H–O": 0.99, "H–C": 1.08, "C–O": 1.23, "C–C": 1.38, "Sr–O": 2.5}, "neighbours": {"Sr": "8 O at 2.50 to 2.68 Å", "H1, H2 and H6": "1 C at 1.08 Å", "H3, H4 and H5": "1 O at 0.99 to 1.02 Å, facing 1 O at 1.55 to 1.66 Å (O–H···O 169 to 177°)", "C1, C5 and C9": "2 O at 1.23 to 1.31 Å (123° apart) and 1 C at 1.48 to 1.50 Å", "C2, C4 and C7": "3 C at 1.39 to 1.50 Å", "C3, C6 and C8": "1 H at 1.08 Å and 2 C at 1.38 to 1.40 Å (C–C–C 120°)", "O1, O3 and O5": "1 C at 1.23 to 1.26 Å and 1 Sr at 2.53 to 2.64 Å", "O2 and O6": "1 C at 1.26 Å and 2 Sr at 2.50 to 2.68 Å", "O4": "1 H at 1.02 Å and 1 C at 1.31 Å", "O7": "2 H at 0.99 and 1.00 Å (106° apart) and 1 Sr at 2.68 Å"}, "shortest_distances_of_other_pairs_Å": {"Sr–C": 2.95}, "lowest_mixture_of_other_formulas": [{"formula": "H2O", "space_group": "R-3", "share_of_atoms": 0.391, "formation_energy_eV_per_atom": -1.067, "structure_is_from": "the Materials Project"}, {"formula": "C", "share_of_atoms": 0.326}, {"formula": "SrCO3", "space_group": "Pnma", "share_of_atoms": 0.217, "formation_energy_eV_per_atom": -2.512, "structure_is_from": "the Materials Project"}, {"formula": "CO2", "space_group": "Pa-3", "share_of_atoms": 0.065, "formation_energy_eV_per_atom": -1.384, "structure_is_from": "the Materials Project"}], "energy_above_that_mixture_meV_per_atom": 132}, "measured": ["Measured at 200 K: a = 6.855 Å, b = 7.014 Å, c = 10.762 Å, α = 87.65°, β = 82.61° and γ = 72.06° (Usman et al., ACS applied materials & interfaces, 2015; COD 4516601). The relaxed volume is 4.1% smaller. In the measured cell, the relaxed fractional coordinates put every atom but H within 0.17 Å of its measured place, and every H within 0.28 Å. A measured place of H is often rough, above all where it was found with X-rays, which hardly see H and put it too near the atom that it is bonded to.", "Measured: volume 10.61 Å³/atom (200 K, diffraction)."], "notes_on_the_results": {"notes": ["DFT reaches this structure both by itself and after a learned potential has taken the relaxation's first steps. No distortion of lower symmetry was looked for, except any that an order of spins or orbitals brings, so the crystal may be unstable against one.", "Through its 8 O, Sr shares edges with 2 Sr. That count leaves out C.", "The formation energy is relative to fcc Sr (ferromagnetic in r²SCAN+rVV10, unlike the real metal; the moments lower that metal by about 8 meV per Sr atom), H₂ molecules, graphite and O₂ molecules.", "No moments survive from a start with parallel spins.", "The band gap is direct, at Γ. The conduction bands are as low at the zone-boundary point k = (0, 0, 0.5), to within 0.01 eV. Here k is in the reciprocal axes of the conventional cell."]}, "run_times": {"relaxation_and_ground_state": ["The learned potential PET-MAD, first guess at the structure, which DFT may not use (46 atoms): 38 s on 4 vCPUs (AMD EPYC).", "r²SCAN+rVV10 single point, 3 runs (46 atoms): from 15 s (24 k-points, spin-polarised) to 17 s (90 k-points) on 16 vCPUs (AMD EPYC), summing to 48 s.", "r²SCAN+rVV10 relaxation, 2 runs (46 atoms, 9 steps): 18 s (18 k-points) and 24 s (24 k-points) on 16 vCPUs (AMD EPYC).", "r²SCAN+rVV10 single point with band energies, 2 runs (46 atoms, 24 k-points): 15 s (bands at 44 k-points) and 22 s (bands at 110 k-points) on 16 vCPUs (AMD EPYC).", "Together these used 36 vCPU-minutes."]}}